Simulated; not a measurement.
{"formula": "MgGaAlTe2Se2", "space_group": "P1", "property": "electronic permittivity and Born charges", "method": {"name": "HSE06 perturbation theory, with the ions held, on the structure from r²SCAN+rVV10", "program": "dft", "known_error": "In our tests of HSE06 on 19 crystals without moments, the electronic permittivity was typically 2% from the measured one, and at worst 35% too low."}, "notes": ["The indices and the reflectance, at normal incidence, hold well below the gap and above the vibrations, and the polarisability is by Clausius and Mossotti's relation. A single permittivity is a mean over directions, and the single index and the reflectance follow from the mean electronic permittivity. The principal indices are listed lowest first, and the birefringence is their spread.", "Tensors have x along a and y in the plane of a and b, and a Born tensor is that of the atom at its site's listed position, with a row for each direction of the field. An element's sites are numbered in the structure's order.", "The structure's stability wasn't tested in HSE06.", "The values leave out spin–orbit coupling.", "The remaining notes are on the crystal's structure and ground state.", "The gap in r²SCAN+rVV10 is typically 20 to 30% too narrow, by our tests."], "structure": {"cell": {"a": 5.929, "b": 5.993, "c": 6.935, "alpha": 114.31, "beta": 114.51, "gamma": 90.22}, "sites": [["Mg", "1a", 0, 0, 0], ["Ga", "1a", 0.5007, 0.4612, 0.0058], ["Al", "1a", 0.7255, 0.2263, 0.5034], ["Te", "1a", 0.1303, 0.5826, 0.7235], ["Te", "1a", 0.8858, 0.8428, 0.2822], ["Se", "1a", 0.3891, 0.3687, 0.2694], ["Se", "1a", 0.5996, 0.1052, 0.7407]], "relaxed_in": "r²SCAN+rVV10", "starting_structure": "a calculated one from the Open Quantum Materials Database"}, "values": {"electronic_permittivity": 6.19, "refractive_index": 2.49, "principal_refractive_indices": [2.451, 2.472, 2.538], "birefringence": 0.087, "reflectance_below_the_gap": 0.182, "electronic_polarisability_Å3_per_formula_unit": 30.2, "electronic_permittivity_tensor": [[6.02, -0.02, 0.08], [-0.02, 6.14, -0.09], [0.08, -0.09, 6.4]], "born_charges_e": [{"site": "Mg", "mean": 2.07, "tensor": [[2.18, 0.26, -0.03], [-0.27, 2.24, -0.03], [-0.14, 0, 1.8]]}, {"site": "Ga", "mean": 2.6, "tensor": [[2.5, -0.45, 0.02], [0.45, 2.53, -0.04], [0.17, 0.06, 2.79]]}, {"site": "Al", "mean": 2.45, "tensor": [[2.34, 0.48, -0.05], [-0.53, 2.31, 0.05], [0.08, -0.01, 2.68]]}, {"site": "Te1", "mean": -1.53, "tensor": [[-1.75, 0.2, -0.32], [0.36, -1.31, -0.46], [-0.47, -0.57, -1.52]]}, {"site": "Te2", "mean": -1.58, "tensor": [[-1.34, -0.37, 0.24], [-0.22, -1.77, -0.33], [0.31, -0.37, -1.62]]}, {"site": "Se1", "mean": -2.0, "tensor": [[-1.79, -0.37, -0.43], [-0.25, -2.19, 0.59], [-0.45, 0.63, -2.04]]}, {"site": "Se2", "mean": -2.01, "tensor": [[-2.15, 0.25, 0.58], [0.45, -1.81, 0.23], [0.51, 0.27, -2.08]]}]}, "ground_state": {"method": "r²SCAN+rVV10", "program": "dft", "energy_above_hull_meV_per_atom": 45, "magnetic_order": "none"}, "run_times": {"this_property": ["HSE06 single point (7 atoms, 3×3×3 k-mesh): 9 s on 16 vCPUs (AMD EPYC).", "HSE06 DFPT permittivity and Born charges with their ground state (7 atoms, 3×3×3 k-mesh, further k-points of its own for the field's response): 7.8 min on 16 vCPUs (Intel Xeon).", "Together these used 2.1 vCPU-hours."]}}